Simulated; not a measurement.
{"formula": "Ba3In2O4S2", "space_group": "I4/mmm", "property": "elastic stiffness", "method": {"name": "r²SCAN, from the stresses under strains of about 1% with the atoms relaxed, at 0 K", "program": "dft", "known_error": "In our tests of r²SCAN on semiconductors and insulators without moments, the bulk modulus was typically 6% from the measured one (167 crystals), and the shear modulus 4%, mostly too high (57)."}, "notes": ["The constants are the independent ones, in Voigt's notation, with x along a and y in the plane of a and b.", "The first three moduli are a polycrystal's, as Hill's means of Reuss's and Voigt's bounds, and they give the sound speeds and the Debye temperature. The hydrostatic bulk modulus is a single crystal's, in the limit of zero pressure. The minimum conductivity is Cahill's estimate of what vibrations alone would carry in the same solid fully disordered, at high temperature, and isn't the crystal's.", "An elastically stable crystal can still have unstable vibrations.", "The remaining notes are on the crystal's structure and ground state.", "The gap of an oxide of Zn, Cd, In or tetravalent Sn in r²SCAN is often half the real one."], "caution": "Some of these results are doubtful; see the notes after them.", "values": {"bulk_modulus_GPa": 73.9, "shear_modulus_GPa": 35.8, "young_modulus_GPa": 92.6, "poisson_ratio": 0.29, "elastically_stable": true, "elastic_constants_GPa": {"C11": 133, "C12": 98.7, "C13": 31.9, "C33": 104, "C44": 27.1, "C66": 84.4}, "density_g_per_cm3": 5.77, "hydrostatic_bulk_modulus_GPa": 70.7, "bulk_modulus_bounds_GPa": [70.7, 77.1], "shear_modulus_bounds_GPa": [30.2, 41.5], "universal_anisotropy_index": 2.0, "bulk_over_shear_modulus": 2.06, "young_moduli_along_x_y_z_GPa": [58.4, 58.4, 95.1], "linear_compressibilities_along_x_y_z_per_TPa": [3.27, 3.27, 7.61], "longitudinal_sound_speed_km_per_s": 4.59, "transverse_sound_speed_km_per_s": 2.49, "mean_sound_speed_km_per_s": 2.78, "debye_temperature_K": 304, "minimum_lattice_thermal_conductivity_W_per_m_K": 0.72}, "structure": {"cell": {"a": 4.322, "c": 23.701}, "sites": [["Ba", "2a", 0, 0, 0], ["Ba", "4e", 0, 0, 0.1665], ["In", "4e", 0, 0, 0.4091], ["O", "8g", 0, 0.5, 0.0753], ["S", "4e", 0, 0, 0.3045]], "relaxed_in": "r²SCAN", "starting_structure": "a calculated one from the Alexandria database"}, "ground_state": {"method": "r²SCAN", "program": "dft", "energy_above_hull_meV_per_atom": 83, "magnetic_order": "none"}, "notes_on_the_results": {"notes": ["The crystal is so anisotropic that its polycrystal's shear modulus, and what follows from that, is only a rough guide."]}, "run_times": {"this_property": ["r²SCAN relaxation in a fixed cell for the elastic constants, 5 runs (11 atoms, 256 k-points): from 8 s (3 steps) to 19 s (5 steps) on 16 vCPUs (AMD EPYC), summing to 67 s."]}}